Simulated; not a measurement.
{"formula": "HgCl", "space_group": "I4/mmm", "property": "the electronic and static permittivities, Born charges and optical vibrations at Γ", "method": {"name": "the dielectric response, starting from the crystal as relaxed in BLYP", "program": "our DFT code", "run_in": "BLYP", "as_run": ["Our DFT code calculated the response to a field and the vibrations at Γ by perturbation theory in BLYP, for the relaxed crystal."], "by_quantity": ["birefringence: BLYP, of the electrons alone, at long wavelengths; in size", "refractive index: BLYP, of the electrons alone, at long wavelengths"], "in_general": "Perturbation theory gives the electronic permittivity and, except in most magnets, the Born charges. Where it can't take the ground state's functional, another stands in. Harmonic vibrations give the ions' part. Against measurements, r²SCAN's electronic permittivity was typically 5% off (HSE06's 2%), at worst 31% high or 66% low, and the top frequency 3%. Across 120 crystals, r²SCAN's static permittivity was typically 4% off below 20, and 21% above. Our DFT code gives the electrons' response and force constants. A repeat uses VASP. Our own scripts take slopes where runs give only forces or Berry phases, impose symmetry and sum rules, find the modes, and apply Gonze and Lee's formulas."}, "notes": ["Our DFT code calculated the response to a field and the vibrations at Γ by perturbation theory in BLYP, for the relaxed crystal."], "caution": "Some of these results are doubtful; see the notes after them.", "structure": {"cell": {"a": 5.065, "c": 11.203}, "sites": [["Hg", "4e", 0, 0, 0.1171], ["Cl", "4e", 0, 0, 0.3354]], "relaxed_in": "BLYP", "starting_structure": "a measured one from the Crystallography Open Database"}, "values": {"electronic_permittivity": 3.94, "static_permittivity": null, "refractive_index": 1.984, "birefringence": 0.754, "lowest_optical_vibration_at_Γ_in_cm⁻¹": 31, "highest_vibration_at_Γ_without_the_longitudinal_shift_in_cm⁻¹": 269, "highest_vibration_at_Γ_with_the_longitudinal_shift_in_cm⁻¹": 279}, "notes_on_the_results": {"notes": ["Electronic permittivity ε∞, with the ions held: 2.89 in the plane of a and b and 6.02 along c, with a mean of 3.94. Well below the gap and above the vibrations, the mean gives a refractive index of 1.984, and the birefringence is 0.754, with the higher index for a field along c.", "Born charges in e, as means over directions: Hg +1.40 (principal values +0.90, +0.90 and +2.42), Cl −1.40 (principal values −2.42, −0.90 and −0.90).", "The static permittivity is too unsure to count as a result. It rests on a polar vibration so soft, at 34 cm⁻¹, that a small error in the forces would change it by more than a fifth. As calculated, the static permittivity would be 18.7 in the plane of a and b and 8.39 along c, with a mean of 15.3. The polar vibrations' mean frequency, weighted by what each adds and taken over inverse squares, is only roughly 35 cm⁻¹.", "Optical vibrations at Γ, without the longitudinal shift, in cm⁻¹: 31 (×2), 34* (×2), 99 (×2), 141, 237*, 269. Those marked * are infrared-active. The lowest one's kinetic energy is 83% Hg and 17% Cl, and the highest one's 72% Cl and 28% Hg. With the field that a long polar wave brings, the highest frequency in any direction is 279 cm⁻¹, and that vibration's kinetic energy is 85% Cl and 15% Hg."], "on_the_method": {"caveats": ["The static permittivity is too unsure to count as a result. It rests on a polar vibration so soft, at 34 cm⁻¹, that a small error in the forces would change it by more than a fifth.", "Its layers, chains or molecules are all but unbound in this functional, so its volume probably depends on where the relaxation stopped."]}}, "run_times": {"this_calculation": ["Our DFT code, BLYP DFPT Γ-point phonons, permittivity and Born charges with their ground state (4 atoms, 75 k-points, 144-point k-mesh for the field's response in a reduced basis): 2.2 min on 4 vCPUs (AMD EPYC).", "Our DFT code, BLYP DFPT Γ-point phonons with their ground state (4 atoms, 245 k-points): 28 s on 4 vCPUs (AMD EPYC).", "Together these used 11 vCPU-minutes."]}}